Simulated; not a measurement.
{"formula": "BaHgSe2", "space_group": "Pmc2_1", "property": "point defect", "of": {"defect": "Ba vacancy", "site": ["Ba", "2a", 0, 0.3916, 0.3201]}, "method": {"name": "HSE06 supercell at one k-point, with the atoms held where r²SCAN+rVV10 left them after a search in PBEsol, and corrected for its size", "program": "VASP 6.6.1, with our DFT code for the band gap and the permittivities, and pydefect 0.10.1 for the correction"}, "notes": ["Charges from +2 to −2 were calculated, in a supercell of 64 atoms whose images lie 11.6 Å apart. There, at one mean-value k-point, away from Γ, VASP relaxed 34 defect structures with PBEsol, and then, with r²SCAN+rVV10, the best at each charge that the defect held. A relaxation stops, often at its first step in the second functional, once it is predicted to gain under 4 meV more in the first or 8 meV in the second, and that gain is counted. One that runs out of steps may have up to 50 meV left. The size correction (after Kumagai and Oba) uses a static permittivity of 13.6 to 16.4 by axis. Of two sites it is on the one that is lowest at a charge of −2, by 0.50 eV in PBEsol. Its other charges were started only there, and on another site its levels may differ.", "At a charge of 0 or above, the vacancy's holes can bond the anions around it in many ways. So further starting structures brought those anions together, or moved one towards the empty site. The most promising new structures, if any, were also relaxed in r²SCAN+rVV10, and count where it finds them clearly lower. A still lower one isn't ruled out.", "Only the nearest neighbours are listed, so longer bonds may be left out.", "The remaining notes are on the crystal's structure and ground state.", "Without spin–orbit coupling, a narrow gap in r²SCAN+rVV10 of a compound of Sb, Te, Hg or Tl can be too wide as well as too narrow."], "values": {"host_band_gap_eV": 1.56, "stable_charges": [2, -2], "further_charges_may_be_stable": true, "transition_levels": [{"charges": "+2/-2", "above_valence_band_eV": 0.55, "below_conduction_band_eV": 1.02}]}, "structure": {"cell": {"a": 4.374, "b": 14.906, "c": 7.608}, "sites": [["Ba", "2a", 0, 0.1012, 0], ["Ba", "2a", 0, 0.3916, 0.3201], ["Hg", "2b", 0.5, 0.1433, 0.5066], ["Hg", "2b", 0.5, 0.3515, 0.8395], ["Se", "2a", 0, 0.2263, 0.621], ["Se", "2b", 0.5, 0.0164, 0.2755], ["Se", "2b", 0.5, 0.2603, 0.1116], ["Se", "2b", 0.5, 0.4701, 0.6113]], "relaxed_in": "r²SCAN+rVV10", "starting_structure": "a measured one from the Crystallography Open Database"}, "ground_state": {"method": "r²SCAN+rVV10", "program": "our DFT code", "energy_above_hull_meV_per_atom": 0, "magnetic_order": "none"}, "notes_on_the_results": {"notes": ["VASP then ran HSE06 on five of the defect's structures and on the perfect cell, with the atoms held. Those are the states that were stable in r²SCAN or might become so, and the hybrid hasn't tested any other charge. The valence-band top is the perfect cell's highest level, moved by r²SCAN's step from its k-point to the true top, and the gap of 1.6 eV is HSE06's by our DFT code. These values leave out spin–orbit coupling, which narrows the ground state's gap by 0.08 eV.", "As the Fermi level rises through the gap, the defect's charge goes from +2 to −2. (+2/−2) lies 0.55 eV above the valence-band top and 1.02 eV below the conduction-band bottom. It takes more than one electron at once (negative U), and there the charge +1 lies 0.35 eV higher, 0 lies 0.07 eV higher and −1 lies 0.39 eV higher.", "Counting from the valence-band top, the study from r²SCAN+rVV10's energies, in the same gap, has (+2/−2) at 0.47 eV.", "At a charge of −2, its 7 nearest Se (at first 3.33 to 3.40 Å away) move about 0.05 Å outwards. At a charge of +2, one Se atom nearby moves 2.9 Å, into the empty site, and then has 2 Se at 2.41 Å."], "on_the_method": {"known_error": "This sort of defect wasn't checked systematically, but donors' levels deeper than 0.1 eV were 0.3 eV from measured ones on average, and anion vacancies' 0.5 eV."}}, "run_times": {"this_property": ["Our DFT code, r²SCAN single point, 2 runs (16 atoms): 19 s (24 k-points) and 53 s (80 k-points) on 4 vCPUs (AMD EPYC).", "Our DFT code, r²SCAN single point with band energies (16 atoms, 24 k-points, bands at 44 k-points): 22 s on 16 vCPUs (Intel Xeon).", "Our DFT code, r²SCAN single point with band energies, 2 runs (16 atoms, 24 k-points): 22 s (bands at 7 k-points) and 26 s (bands at 8 k-points) on 4 vCPUs (AMD EPYC).", "Our DFT code, HSE06 single point with band energies (16 atoms, 30 k-points, bands at 2 k-points): 3.6 min on 32 vCPUs (Intel Xeon).", "Our DFT code, r²SCAN single point with band energies (16 atoms, 40 k-points, bands at 4 k-points): 28 s on 4 vCPUs (AMD EPYC).", "Our DFT code, r²SCAN DFPT Γ-point phonons, permittivity and Born charges with their ground state (16 atoms, 60 k-points, 180-point k-mesh for the density and further k-points of its own for the field's response): 4.5 min on 16 vCPUs (AMD EPYC).", "pydefect, finite-size charge corrections, 39 runs: 2 to 6 s each on 4 vCPUs (AMD EPYC), summing to 98 s.", "Its runs, timed or not, include those on the perfect crystal, and the semilocal search for the defect's structures."]}}